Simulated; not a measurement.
{"formula": "RhF4", "space_group": "Fdd2", "property": "relaxed structure and formation energy", "method": {"name": "r²SCAN", "program": "dft", "known_error": "On oxides and halides in our tests, it missed measured formation enthalpies by 0.07 eV per atom and volumes by 1% on average. Its competing phases and elements may have used any of our builds. Put on one zero, their energies agreed within 0.13 meV per atom in nine of ten, but about one magnetic run in fifty ended in another state."}, "notes": ["A learned potential took the relaxation's first steps, and DFT finished it. No distortion of lower symmetry was looked for, except any that an order of spins or orbitals brings, so the crystal may be unstable against one.", "The hull is built from a list of measured and predicted phases of these elements, in the same method. Most of those were relaxed by a learned potential and then loosely by DFT, which in a few left the potential's cell as it was.", "In our tests the cohesive energies of 22 transition metals missed by 0.4 eV per atom on average, and a compound carries its elements' errors in proportion.", "A label such as F1 counts that element's sites, in the structure's order.", "The formation energy is relative to fcc Rh and F₂ molecules.", "Our list of phases has no other structure of this formula, so none was compared.", "The calculation leaves out spin–orbit coupling, which is strong on Rh, and can change or remove the moments, and with them the order and any gap.", "r²SCAN can choose the wrong magnetic order, or give one to a crystal that really has none."], "caution": "Some of these results are doubtful; see the notes after them.", "structure": {"cell": {"a": 9.084, "b": 9.532, "c": 5.805}, "sites": [["Rh", "8a", 0, 0, 0], ["F", "16b", 0.1205, 0.0836, 0.2537], ["F", "16b", 0.1204, 0.0841, 0.789]], "relaxed_in": "r²SCAN", "before_relaxation": {"source": "a calculated one from the Open Quantum Materials Database", "space_group": "Fdd2", "cell": {"a": 9.032, "b": 9.291, "c": 5.489}, "sites": [["Rh", "8a", 0, 0, 0], ["F", "16b", 0.1126, 0.0889, 0.2717], ["F", "16b", 0.1171, 0.094, 0.7696]]}}, "values": {"formation_energy_eV_per_atom": -1.646, "energy_above_hull_meV_per_atom": 0, "cohesive_energy_eV_per_atom": 3.44, "band_gap_eV": 0.19, "gap_is_direct": false, "least_direct_gap_eV": 0.38, "density_g_per_cm3": 4.73, "volume_Å3_per_atom": 12.57, "magnetic_order": "ferromagnetic", "kind_of_order_is_decided_in_this_method": true, "net_moment_μB_per_formula_unit": 1.0, "dimensions_of_bonding": 3, "is_polar": true, "nearest_neighbours_Å": {"Rh–F": 1.83}, "neighbours": {"Rh": "6 F (2 at 1.83, 2 at 1.98 and 2 at 2.00 Å) [RhF₆ octahedron, angles 85 to 96°]", "F1": "2 Rh at 1.98 and 2.00 Å (130° apart)", "F2": "1 Rh at 1.83 Å"}, "shortest_distances_of_other_pairs_Å": {"Rh–Rh": 3.6}, "lowest_mixture_of_other_formulas": [{"formula": "RhF5", "space_group": "P2_1/c", "share_of_atoms": 0.6, "formation_energy_eV_per_atom": -1.532, "structure_is_from": "the Materials Project"}, {"formula": "RhF3", "space_group": "R-3c", "share_of_atoms": 0.4, "formation_energy_eV_per_atom": -1.811, "structure_is_from": "the Materials Project"}], "energy_above_that_mixture_meV_per_atom": -2}, "notes_on_the_results": {"notes": ["Through its 6 F, Rh shares corners with 4 Rh (Rh–F–Rh 130°).", "The band gap is indirect, from a point near k = (0.91, 0, 0) to Γ. Both edges of the gap belong to the minority spin. The least direct gap within one spin lies at a point near k = (0.52, 0.42, 0). Here k is in the reciprocal axes of the conventional cell.", "Without a U, the gap in r²SCAN of a compound with moments on an open d shell can be several times too narrow."]}, "run_times": {"relaxation_and_ground_state": ["The learned potential PET-MAD, first guess at the structure, which DFT may not use (10 atoms): 12 s on 4 vCPUs (AMD EPYC).", "r²SCAN single point, 13 runs: from 5 s (10 atoms, 105 k-points, light settings) to 24 s (20 atoms, 48 k-points, spin-polarised, light settings) on 4 vCPUs (AMD EPYC), summing to 3.2 min.", "r²SCAN single point, 5 runs (spin-polarised): from 10 s (20 atoms, 64 k-points, light settings) to 79 s (40 atoms, 96 k-points) on 16 vCPUs (AMD EPYC), summing to 2.8 min.", "r²SCAN relaxation (10 atoms, 189 k-points, spin-polarised, 7 steps): 14 s on 16 vCPUs (AMD EPYC).", "r²SCAN single point with band energies, 3 runs (10 atoms, 384 k-points, spin-polarised): from 14 s (bands at 29 k-points) to 18 s (bands at 161 k-points) on 16 vCPUs (AMD EPYC), summing to 46 s.", "Together these used 74 vCPU-minutes."]}}